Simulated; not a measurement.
{"formula": "Cs2OsCl6", "space_group": "Fm-3m", "property": "band gap", "method": {"name": "HSE06, without phonons or spin–orbit coupling", "program": "dft", "known_error": "In our one test on a magnet of a 4d or 5d metal HSE06's gap was about 2 eV wider than the measured one, and in 44 magnetic insulators of 3d metals it missed by 0.7 eV on average."}, "notes": ["The least direct gap is taken within one spin.", "HSE06's band edges were sought on its k-mesh, at points where the ground state's bands lie at or near their edges, and where its own levels pointed to a narrower gap. So a place that symmetry doesn't fix is usually taken from those bands, and is only rough.", "HSE06 with spin–orbit coupling isn't set up here for magnets.", "Spin–orbit coupling, which is left out, may change this gap.", "Coordinates of k are in the reciprocal axes of the conventional cell.", "The remaining notes are on the crystal's structure and ground state.", "The ground state's two gaps alone don't show whether spin–orbit coupling has inverted the bands.", "The magnetic orders were compared without spin–orbit coupling, which is strong on Os, and can change which is lowest.", "r²SCAN+rVV10 can choose the wrong magnetic order, or give one to a crystal that really has none."], "caution": "The crystal's structure or ground state is in some doubt; see the notes after the results.", "structure": {"cell": {"a": 10.124}, "sites": [["Cs", "8c", 0.25, 0.25, 0.25], ["Os", "4a", 0, 0, 0], ["Cl", "24e", 0.2317, 0, 0]], "relaxed_in": "r²SCAN+rVV10", "starting_structure": "a calculated one, made by putting other elements into a structure from the Materials Project or the Crystallography Open Database and relaxing it with the learned potential PET-OMat"}, "values": {"band_gap_eV": 1.58, "gap_type": "indirect", "valence_top_at": "near k = (0.67, 0.67, 0)", "conduction_bottom_at": "Γ", "least_direct_gap_eV": 1.63, "least_direct_gap_at": "near k = (0.58, 0.28, 0.28)", "band_gap_with_spin_orbit_eV": null}, "ground_state": {"method": "r²SCAN+rVV10", "program": "dft", "energy_above_hull_meV_per_atom": 0, "band_gap_eV": 0.41, "band_gap_with_spin_orbit_eV": 0.19, "magnetic_order": "ferromagnetic", "kind_of_order_is_decided_in_this_method": false}, "notes_on_the_results": {"notes": ["Both edges belong to the minority spin.", "The remaining notes are on the crystal's structure and ground state.", "A distortion to a lower symmetry strains the crystal by up to 0.2%, which is averaged out in the structure that is given.", "By the formula's charges, its Os has four 5d electrons, and in an octahedron spin–orbit coupling usually leaves such an ion with no moment (J = 0). So the real crystal may well have no moments on Os, and no order of them. In our tests K₂OsBr₆ and Ba₂YIrO₆ kept their moments even with the coupling, though both are really non-magnetic (Warzanowski et al., doi:10.1103/PhysRevB.108.125120, 2023; and Hammerath et al., arXiv:1707.06027, 2017)."]}, "run_times": {"this_property": ["HSE06 single point with band energies (9 atoms, 3×3×3 k-mesh, bands at 5 k-points, spin-polarised): 14 s on 16 vCPUs (AMD EPYC)."]}}